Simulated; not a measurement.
{"formula": "Cs3Br2F", "space_group": "Cmcm", "property": "electric field gradients and quadrupole couplings", "method": {"name": "r²SCAN+rVV10", "program": "dft", "known_error": "In our tests on 74 crystals, 83 quadrupole couplings of various elements lay typically 10% from the measured ones, and within 25% four times in five, though small ones can be far off."}, "notes": ["The gradients are for atoms at rest. Vzz is the tensor's principal value of largest size. A coupling is the size of eQVzz/h, for the isotope's tabulated quadrupole moment Q (Stone, IAEA, INDC(NDS)-0833, 2021). A site's number counts its element's sites in the structure's order.", "The remaining notes are on the crystal's structure and ground state.", "The gap of a halide in r²SCAN+rVV10 is typically 25 to 35% too narrow, by our tests."], "structure": {"cell": {"a": 4.566, "b": 24.963, "c": 8.174}, "sites": [["Cs", "4c", 0, 0.2171, 0.25], ["Cs", "8f", 0, 0.4175, 0.0111], ["Br", "4c", 0, 0.0065, 0.25], ["Br", "4c", 0, 0.8303, 0.25], ["F", "4c", 0, 0.6535, 0.25]], "relaxed_in": "r²SCAN+rVV10", "starting_structure": "a calculated one from the Alexandria database"}, "values": {"sites": {"Cs1": {"Vzz_1e21_V_per_m2": 15.9, "asymmetry": 0.54, "isotope": "133Cs", "quadrupole_coupling_size_MHz": 1.32, "highest_NQR_line_MHz": 0.274}, "Cs2": {"Vzz_1e21_V_per_m2": -5.64, "asymmetry": 0.15, "isotope": "133Cs", "quadrupole_coupling_size_MHz": 0.468, "highest_NQR_line_MHz": 0.1}, "Br1": {"Vzz_1e21_V_per_m2": -3.02, "asymmetry": 0.05, "Vzz_axis": "along c", "isotope": "79Br", "quadrupole_coupling_size_MHz": 22.6, "highest_NQR_line_MHz": 11.3}, "Br2": {"Vzz_1e21_V_per_m2": 3.3, "asymmetry": 0.2, "Vzz_axis": "along c", "isotope": "79Br", "quadrupole_coupling_size_MHz": 24.6, "highest_NQR_line_MHz": 12.4}, "F": {"Vzz_1e21_V_per_m2": 0.27, "asymmetry": 0.2}}}, "ground_state": {"method": "r²SCAN+rVV10", "program": "dft", "energy_above_hull_meV_per_atom": 49, "magnetic_order": "none"}, "notes_on_the_results": {"notes": ["By Löwdin's projections, Br1's p orbital along the axis of Vzz holds 1.82 electrons, and the two across it 1.80 each on average; Br2's p orbital along the axis of Vzz holds 1.82 electrons, and the two across it 1.82 each on average. These counts move charge from anions to cations, so they compare only between sites with like neighbours, and to about 0.03 electron. In our tests an imbalance of under 0.2 electron followed the gradient poorly."]}, "run_times": {"this_property": ["r²SCAN+rVV10 single point with electric field gradients (12 atoms, 135 k-points): 7 s on 16 vCPUs (AMD EPYC).", "r²SCAN+rVV10 single point (12 atoms, 135 k-points): 15 s on 16 vCPUs (Intel Xeon).", "Together these used 5.9 vCPU-minutes."]}}